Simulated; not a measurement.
{"step": "Si–Si + H₂ → Si–H + H–Si", "site": "a vacancy of O", "place": "3.2 Å into the amorphous SiO₂ from interface 1, monolayer MoS₂ under amorphous SiO₂", "stack": "amorphous SiO₂ on monolayer MoS₂", "series": ["the reactions of one O vacancy (at O106, a vacancy of O) in a stack of amorphous SiO₂ on monolayer MoS₂, by the reagent", "the step Si–Si + H₂ → Si–H + H–Si, at the O vacancy of amorphous SiO₂ in a stack of amorphous SiO₂ on monolayer MoS₂, by its depth at interface 1, monolayer MoS₂ under amorphous SiO₂"], "model": "The clean cell has 183 atoms and is 12.7 × 11.0 Å in the plane. It repeats 6 Å of monolayer MoS₂ and 16 Å of amorphous SiO₂, with no vacuum. The periodic stack alternates unstrained monolayer MoS₂ with amorphous SiO₂, whose outermost O atoms are 14 Å apart, across van der Waals gaps. The oxide's faces have 2.9 hydroxyl groups per nm². The oxide was melted and quenched alone, between flat walls, on the learned potential NEP89, and then annealed on the learned potential PET-MAD, while a restraint kept the film from polarising along the normal. This one was chosen from 8 that r²SCAN+rVV10 relaxed, by their energies, gaps, built-in fields and odd coordinations. r²SCAN+rVV10 aged it by keeping whichever of 84 local disturbances lowered it, and relaxed its atoms and its period. It is one model of many possible local structures.", "method": "Plane-wave PAW DFT in our DFT code, with waves that fade out about a cutoff of 510 eV and end at 561, the one k-point (¼, ¼, ¼) and 0.01 eV of Gaussian smearing. A model of springs sketched routes for this step, with its possible partners and the sides from which they meet. A learned potential followed those, and proposed 3 routes. The meta-GGA r²SCAN took a single point at each one's top, and relaxed the ends of the lowest 2, with all atoms free in a fixed lattice. It ran a climbing-image nudged elastic band of five inner images on 1 of them. The screened hybrid HSE06 then relaxed that route's ends and band again. The values in the double range-separated hybrid HISS are single points on HSE06's structures. The values in the GGA RPBE are single points on r²SCAN's structures. In this stack r²SCAN has rVV10 and HSE06 has D3(BJ), and the others have no dispersion. The periodic images of each stage's fitted dipole are removed by this study's own model of layered dielectrics. In the model that corrects for periodic images, the sheet has its bulk crystal's permittivities over one layer's spacing, and a further 0.6 Å of vacuum, with smoothed edges, parts it from the insulator on each side. That width was fitted to the far atoms' potentials in 58 charged states of such stacks with glasses, and in five with h-BN. Every functional's start, top and end were solved with a search for lower electronic states. This is one step at one site of one model, and another mechanism can be lower. The energies have no vibrations, tunnelling or temperature.", "known_errors": "Against 10 measured activation energies of H₂'s reaction with dangling bonds and of the H's loss, with zero-point terms, HSE06 was 0.35 eV off on average (16% of their size). That missed our marks, but beat predicting no change between like cases. The others' mean misses were: HISS 0.36 eV (17%), r²SCAN 0.39 eV (18%). At the Si and Ge of a channel, its barriers counted from H₂ in the gas were on average 0.33 eV too low (21%), and its energies to free an H atom 0.48 eV too high (18%). Some of the measured barriers count from H₂ dissolved in the oxide, which could move that first error by 0.1 eV (6%) either way. Those are all in Si, SiGe, SiC or SiO₂, and no other material's, passivant's or step's energy was checked. In 162 cases drawn at random, a wider search from another seed found a top over 0.1 eV lower in r²SCAN for 11, by up to 1.05 eV (65% of its barrier). In 124 cases, VASP's r²SCAN barrier on the same structures differed by 0.01 eV on average (0.9%). A site alone was relaxed once from the clean stack's structure, with no search for lower forms. ", "notes": ["In HSE06 and r²SCAN an atom over 5 Å away moves by over 0.4 Å between the ends, so the energies may include a change in the stack itself."], "conventions": "The reaction energy is the end's less the start's. Each is this route's own local minimum, with the reactants or the products side by side, and their lowest form can lie well under it. Atoms keep their numbers in the clean stack, but for added ones and the site's own H, which follow those, and z runs across the layers. Each near atom is given in one periodic image, so a bond may cross the cell's edge. An IAO charge is an atom's charge in our DFT code's intrinsic atomic orbitals.", "bonds_in_HSE06": {"broken": ["Si67–Si71", "H184–H185"], "formed": ["Si67–H184", "Si71–H185"]}, "barrier_eV": {"HSE06": 2.28, "HISS": 2.43, "r²SCAN": 2.21, "RPBE": 2.37}, "reverse_barrier_eV": {"HSE06": 3.1, "HISS": 3.31, "r²SCAN": 3.0, "RPBE": 2.9}, "reaction_energy_eV": {"HSE06": -0.83, "HISS": -0.88, "r²SCAN": -0.79, "RPBE": -0.52}, "eV over the neutral site alone and H₂ in the gas": {"start": {"HSE06": -0.14, "HISS": -0.01, "r²SCAN": -0.11, "RPBE": 0.11}, "top": {"HSE06": 2.14, "HISS": 2.42, "r²SCAN": 2.11, "RPBE": 2.48}, "end": {"HSE06": -0.97, "HISS": -0.89, "r²SCAN": -0.9, "RPBE": -0.42}}, "agreement_of_the_functionals": {"spread_of_the_barrier": "0.22 eV, or 10% of HSE06's barrier", "all_give_the_reaction_energy_one_sign": true}, "paths": {"HSE06": {"distance_along_it_angstrom": [0.0, 3.07, 6.32, 9.31, 11.87, 14.46, 17.34], "uncorrected_energy_eV": [0.0, 0.01, 0.03, 0.08, 2.28, -0.7, -0.82], "lengths_angstrom": {"Si67–Si71": [2.42, 2.42, 2.43, 2.43, 2.9, 3.93, 4.05], "Si67–H184": [5.44, 5.09, 3.35, 2.83, 1.68, 1.46, 1.45], "Si71–H185": [5.98, 4.67, 3.25, 3.11, 1.98, 1.44, 1.45], "H184–H185": [0.75, 0.75, 0.74, 0.74, 1.02, 1.77, 1.86]}}, "r²SCAN": {"distance_along_it_angstrom": [0.0, 2.61, 5.51, 7.73, 10.34, 13.22, 15.98], "uncorrected_energy_eV": [0.0, 0.08, 0.08, 0.09, 2.21, -0.7, -0.78], "lengths_angstrom": {"Si67–Si71": [2.43, 2.43, 2.43, 2.43, 2.9, 3.98, 4.04], "Si67–H184": [5.48, 3.97, 3.04, 2.84, 1.69, 1.45, 1.45], "Si71–H185": [6.09, 4.5, 3.1, 3.1, 1.99, 1.44, 1.45], "H184–H185": [0.75, 0.74, 0.74, 0.75, 1.03, 1.8, 1.9]}}}, "hydrogen's_vibrations_in_r²SCAN": {"moving_atoms_with_all_others_held": ["H184", "H185"], "harmonic_modes_per_cm": {"start": [100, 170, 208, 237, 313, 4365], "top": ["1195i", 670, 1112, 1147, 1691, 1831], "end": [767, 779, 815, 920, 2340, 2385], "H₂ in the gas": [4437]}, "zero_point_energy_to_add_eV": {"barrier": {"H": 0.066, "D": 0.046}, "top_over_H₂_in_the_gas": {"H": 0.12, "D": 0.09}, "reverse_barrier": {"H": -0.096, "D": -0.068}, "reaction_energy": {"H": 0.162, "D": 0.115}}}, "rates": {"about": "Estimates as (kT/h) exp(−barrier/kT), with any zero-point term above, and with no entropy or tunnelling. They are for atoms that already lie as at that end, so the supply of a reactant isn't in them. A barrier under 0.15 eV has none, nor has a path with no top between its ends, or an end that is held or that lies over a dip. The isotope ratio is from the harmonic partition functions of the modes above. An error of 0.1 eV is a factor of 18 at 125 °C, and of 6 at 400 °C.", "forward at 125 °C": {"log10_per_second": {"HSE06": -16.8, "HISS": -18.7, "r²SCAN": -15.9, "RPBE": -17.9}, "spread_in_decades": 2.8, "rate_over_that_with_D_for_every_moving_H": 1.6}, "forward at 400 °C": {"log10_per_second": {"HSE06": -4.4, "HISS": -5.5, "r²SCAN": -3.9, "RPBE": -5.1}, "spread_in_decades": 1.6, "rate_over_that_with_D_for_every_moving_H": 1.8}, "reverse at 125 °C": {"log10_per_second": {"HSE06": -25.1, "HISS": -27.8, "r²SCAN": -23.8, "RPBE": -22.6}, "spread_in_decades": 5.2, "rate_over_that_with_D_for_every_moving_H": 2.5}, "reverse at 400 °C": {"log10_per_second": {"HSE06": -9.3, "HISS": -10.9, "r²SCAN": -8.6, "RPBE": -7.8}, "spread_in_decades": 3.1, "rate_over_that_with_D_for_every_moving_H": 1.9}}, "electrons_in_HSE06": {"gap of monolayer MoS₂, eV": 2.12, "start": {"iao_charges": {"H184": 0.01, "H185": -0.01, "Si71": 1.33, "Si67": 1.45}, "localised orbitals over the valence edge of monolayer MoS₂": [{"eV": -2.16, "spin": "both", "filling": 1.0, "largest_shares": {"Si71": 0.22, "Si67": 0.19, "O134": 0.09, "O136": 0.08}}]}, "top": {"iao_charges": {"H184": -0.1, "H185": 0.05, "Si71": 1.23, "Si67": 1.6}, "localised orbitals over the valence edge of monolayer MoS₂": [{"eV": -0.36, "spin": "both", "filling": 1.0, "largest_shares": {"Si71": 0.21, "H184": 0.21, "H185": 0.15, "O134": 0.05}}]}, "end": {"iao_charges": {"H184": -0.19, "H185": -0.14, "Si71": 1.54, "Si67": 1.58}, "localised orbitals over the valence edge of monolayer MoS₂": [{"eV": -2.41, "spin": "both", "filling": 1.0, "largest_shares": {"H184": 0.26, "O134": 0.1, "H185": 0.1, "O137": 0.09}}]}}, "ends_in_HSE06": {"start": [{"atom": "H184", "bonds_angstrom": {"H185": 0.745}}, {"atom": "H185", "bonds_angstrom": {"H184": 0.745}}, {"atom": "Si71", "bonds_angstrom": {"O149": 1.651, "O136": 1.652, "O141": 1.656, "Si67": 2.423}, "bond_angles_degrees": [103.7, 104.1, 104.1, 106.7, 108.2, 128.5]}, {"atom": "Si67", "bonds_angstrom": {"O159": 1.615, "O137": 1.622, "O134": 1.634, "Si71": 2.423}, "bond_angles_degrees": [102.0, 102.1, 109.0, 109.7, 110.1, 122.0]}], "end": [{"atom": "H184", "bonds_angstrom": {"Si67": 1.453}}, {"atom": "H185", "bonds_angstrom": {"Si71": 1.45}}, {"atom": "Si71", "bonds_angstrom": {"H185": 1.45, "O149": 1.63, "O136": 1.636, "O141": 1.652}, "bond_angles_degrees": [105.2, 105.4, 107.5, 111.4, 112.6, 114.7]}, {"atom": "Si67", "bonds_angstrom": {"H184": 1.453, "O159": 1.61, "O137": 1.616, "O134": 1.623}, "bond_angles_degrees": [104.4, 107.1, 110.6, 111.0, 111.5, 112.3]}]}, "near_atoms_in_HSE06_angstrom": {"start": {"H185": [1.65, 4.63, -1.19], "H184": [1.56, 4.92, -0.51], "Si67": [0.77, -0.12, 1.38], "Si71": [-1.62, 0.19, 1.11], "O159": [1.53, 1.28, 1.13], "O137": [1.57, -1.3, 0.62], "O149": [-2.45, 0.72, -0.22], "O134": [0.9, -0.29, 3.0], "O141": [-2.38, -1.23, 1.52], "O136": [-2.02, 1.29, 2.28], "O94": [1.29, -2.99, -1.28], "Si84": [2.0, -2.8, 0.15], "Si80": [2.07, 2.53, 2.0], "O117": [-0.02, -2.64, 3.0], "O130": [0.93, 3.66, 2.05], "Si74": [0.31, -1.41, 4.0], "S10": [-1.04, 1.03, -3.87], "Si75": [-4.08, 0.56, -0.25], "H176": [1.57, -3.74, -1.82], "Si53": [-3.88, -1.05, 2.13], "O118": [1.44, -3.89, 1.2], "Si56": [-2.76, 2.71, 2.53], "O171": [3.37, 3.04, 1.19], "O98": [-4.57, 0.12, 1.25], "O132": [-3.65, -0.64, 3.68], "O156": [-4.04, 2.98, 1.59], "S24": [0.54, 3.77, -3.86], "O90": [3.58, 0.07, 4.11], "O126": [4.41, 5.43, 0.93]}, "top, those over 0.1 Å from the start": {"H185": [0.0, 0.0, 0.0], "H184": [0.87, -0.11, -0.52], "Si67": [1.17, -0.18, 1.13], "Si71": [-1.69, 0.27, 1.0], "O159": [1.94, 1.22, 1.06], "O137": [2.07, -1.48, 0.83], "O149": [-2.6, 0.78, -0.3], "O134": [0.82, -0.27, 2.73], "O141": [-2.42, -1.17, 1.45], "O136": [-2.07, 1.34, 2.21], "O94": [1.23, -2.96, -1.11], "Si84": [2.24, -2.94, 0.14], "O117": [0.12, -2.73, 2.78], "O130": [0.72, 3.35, 1.94], "Si74": [0.32, -1.44, 3.73], "S10": [-1.13, 1.05, -3.76], "Si75": [-4.21, 0.56, -0.28], "H176": [1.36, -3.64, -1.77], "O118": [1.84, -4.05, 1.24], "O171": [3.27, 3.32, 1.17], "S24": [0.45, 3.8, -3.75], "O126": [4.65, 5.49, 0.85]}, "end, those over 0.1 Å from the start": {"H185": [-0.89, 0.55, -0.26], "H184": [0.55, -0.36, 0.49], "Si67": [1.67, -0.24, 1.41], "Si71": [-2.18, 0.5, 0.4], "O159": [2.36, 1.21, 1.32], "O137": [2.73, -1.4, 1.02], "O149": [-3.32, 0.7, -0.75], "O134": [1.17, -0.36, 2.95], "O141": [-2.53, -0.94, 1.12], "O136": [-2.28, 1.62, 1.59], "O94": [1.55, -2.44, -1.07], "Si84": [2.55, -2.76, 0.15], "Si80": [2.12, 2.59, 2.13], "O117": [0.25, -2.78, 2.81], "O130": [0.59, 3.07, 2.02], "Si74": [0.48, -1.53, 3.81], "S10": [-1.27, 0.88, -3.76], "Si75": [-4.88, 0.53, -0.29], "H176": [1.3, -3.17, -1.64], "Si53": [-3.89, -0.86, 2.03], "O118": [1.93, -3.93, 1.09], "Si56": [-2.93, 3.0, 2.13], "O171": [3.08, 3.64, 1.37], "O98": [-4.79, 0.3, 1.33], "O132": [-3.43, -0.51, 3.54], "O156": [-4.22, 3.36, 1.24], "S24": [0.32, 3.63, -3.74], "O90": [3.65, 0.23, 4.14], "O126": [4.73, 5.61, 0.97]}}, "run_times": ["r²SCAN relaxation in our DFT code (183 atoms): 63 s on 16 vCPUs (AMD EPYC).", "r²SCAN single point with a search for lower states in our DFT code, 5 runs (182 to 184 atoms): 199 to 475 s each on 16 vCPUs (AMD EPYC, Intel Xeon).", "sketches of the reaction's routes from a model of springs: 4 s on 2 vCPUs (AMD EPYC).", "searches for saddles and their ends with a learned potential, and not DFT (184 atoms): 17 s on one shared H100.", "r²SCAN single point in our DFT code, 3 runs (184 atoms): 29 to 70 s each on 16 vCPUs (AMD EPYC, Intel Xeon).", "r²SCAN relaxation of a reaction's end in our DFT code, 5 runs (182 to 184 atoms): 125 to 511 s each on 16 vCPUs (AMD EPYC, Intel Xeon).", "r²SCAN elastic band in our DFT code (184 atoms): 1,052 s on 16 vCPUs (AMD EPYC).", "HSE06 relaxation in our DFT code (183 atoms): 453 s on 16 vCPUs (AMD EPYC).", "HSE06 single point with a search for lower states in our DFT code, 5 runs (182 to 184 atoms): 909 to 3,067 s each on 16 vCPUs (AMD EPYC, Intel Xeon, Intel Xeon 6975P-C).", "HSE06 relaxation of a reaction's end in our DFT code, 3 runs (182 to 184 atoms): 566 to 1,216 s each on 16 vCPUs (AMD EPYC 9755, Intel Xeon).", "HSE06 elastic band in our DFT code (184 atoms): 4,714 s on 16 vCPUs (AMD EPYC).", "HISS single point with a search for lower states in our DFT code, 5 runs (182 to 184 atoms): 1,029 to 3,141 s each on 16 vCPUs (AMD EPYC, Intel Xeon, Intel Xeon 6975P-C).", "RPBE single point with a search for lower states in our DFT code, 5 runs (182 to 184 atoms): 55 to 126 s each on 16 vCPUs (AMD EPYC, AMD EPYC 9R45, Intel Xeon).", "r²SCAN displacements of hydrogen in our DFT code, 3 runs (184 atoms): 209 to 501 s each on 16 vCPUs (AMD EPYC, Intel Xeon, Intel Xeon Platinum 8488C)."]}